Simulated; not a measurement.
{"material": "amorphous B₃₉Al₂₄Si₂₄P₁₃ oxide", "family": "silicate glasses and oxynitrides", "design": {"base": "B", "second": "Al", "second_percent": 24, "third": "Si", "third_percent": 24, "fourth": "P", "fourth_percent": 13, "nitrogen": 0}, "nominal_atomic_percent": {"Al": 8.73, "B": 14.18, "O": 63.64, "P": 4.73, "Si": 8.73}, "method": "One cell of this glass, which learned potentials quenched from the melt and DFT then relaxed. One cell's values scatter about the glass's. Springs kept the hot anions from pairing. So fast a quench leaves more disorder than a real glass has, and the composition may really crystallise or unmix. VASP then calculated the cells in r²SCAN+rVV10 at one k-point, without spin. A cell counts as relaxed if no force is over 0.15 eV/Å. A learned potential proposes how the ions follow a strain or a field, and directions in which it slides are pinned. That can leave one cell's modulus a fifth too high. The moduli are Voigt's averages, an upper bound. Neighbours are counted within 1.32 times the cation's usual distance to its three nearest anions, and their means are over the cations. The mean bond length averages each kind of bond's median. The formation energy is from the elements' crystals and molecules, whose runs had their own cutoff and k-meshes, with no correction. The electrons' responses are plain r²SCAN's. The spectrum is of independent electrons on a finer mesh, with the empty bands raised by HSE06's shift. Tauc's line is fitted where α is 30,000 to 200,000 per cm, and no gap is given where it ends well below the cells' lowest transitions. The index is at 633 nm, from ε∞ in a finite field, with that spectrum's dispersion.", "check_against_measurements": {"summary": "Against measurements on dense films and bulk glasses of oxides and oxynitrides, this method's mean error, and its root-mean-square error in a change, were: density 1% low and 5% (45 cases); Young's modulus 18% low and 21% (29 cases); index 1% high and 3% (34 cases); dielectric constant κ 3% low and 37% (76 cases); Tauc gap 13% low and 23% (31 cases, and 1 with no value). Over amorphous materials of all sorts, they were 1% high and 2% for 50 bond lengths, and 1% high and 13% for 53 coordination numbers. No formation energy or thermal conductivity was compared.", "properties": {"density": {"bar": "met", "least_change_taken_as_resolved": "12%"}, "Young's modulus": {"bar": "missed, with an error in a change of 21% (23% among films), against a bar of 11% and 64% for predicting no change", "least_change_taken_as_resolved": "26%"}, "refractive index": {"bar": "missed, with an error in a change of 4.1% among films, against a bar of 3.5% and 19% for predicting no change", "least_change_taken_as_resolved": "7%"}, "dielectric constant κ": {"bar": "missed, with an error in a change of 37% (45% among films), against a bar of 15% and 90% for predicting no change", "least_change_taken_as_resolved": "57%"}, "Tauc gap": {"bar": "missed, with an error in a change of 23%, against a bar of 9% and 39% for predicting no change", "least_change_taken_as_resolved": "26%"}, "mean bond length": {"bar": "missed, with an error in a change of 2.7% among films, against a bar of 2% and 22% for predicting no change", "least_change_taken_as_resolved": "4%"}, "mean coordination number": {"bar": "missed, with an error in a change of 13% (15% among films), against a bar of 10% and 69% for predicting no change", "least_change_taken_as_resolved": "17%"}}}, "atoms_in_the_cell": {"Al": 8, "B": 15, "O": 65, "P": 5, "Si": 9}, "density_g_per_cm3": 2.353, "youngs_modulus_gpa": 78.791, "mean_coordination": 3.703, "mean_bond_length_angstrom": 1.558, "formation_energy_ev_per_atom": -2.75, "bulk_modulus_gpa": 50.016, "shear_modulus_gpa": 31.836, "failures": [], "structure_from_the_learned_potential": {"cubic_cell_side_angstrom": 10.877, "positions_angstrom": {"Al": [[7.136, 1.903, 3.434], [9.724, 10.243, 1.534], [2.379, 6.489, 8.073], [2.412, 6.228, 3.491], [2.574, 3.49, 6.63], [0.977, 8.57, 3.674], [9.417, 4.282, 6.441], [4.751, 7.804, 7.847]], "B": [[2.31, 7.975, 5.986], [10.687, 4.261, 9.031], [0.399, 8.355, 7.388], [9.447, 6.466, 9.354], [10.445, 1.155, 7.893], [10.208, 2.308, 1.3], [7.297, 7.727, 4.578], [3.355, 7.622, 10.5], [0.46, 0.521, 2.916], [8.067, 2.089, 10.712], [5.146, 3.488, 5.045], [3.393, 0.733, 10.217], [1.412, 6.914, 1.077], [4.253, 9.697, 0.758], [7.27, 4.314, 10.244]], "O": [[1.179, 5.035, 3.347], [10.201, 5.641, 5.664], [0.065, 3.321, 1.761], [8.331, 9.617, 8.997], [3.361, 7.525, 6.77], [6.73, 5.786, 2.628], [7.728, 4.727, 6.961], [3.331, 10.464, 0.036], [2.066, 7.372, 4.772], [2.437, 2.349, 7.892], [3.978, 3.315, 5.593], [8.16, 0.726, 4.169], [0.087, 1.104, 6.591], [3.715, 7.17, 9.209], [1.842, 0.645, 2.438], [0.208, 1.163, 4.166], [7.73, 8.931, 4.147], [9.993, 8.013, 6.522], [0.009, 9.954, 2.872], [5.828, 4.601, 4.723], [4.077, 5.908, 3.272], [4.375, 0.919, 9.282], [0.513, 5.911, 1.027], [9.097, 1.077, 8.045], [4.41, 0.783, 6.673], [5.817, 2.224, 4.704], [5.04, 9.453, 8.044], [6.0, 7.308, 4.509], [8.07, 10.132, 6.401], [3.989, 10.027, 2.232], [7.316, 2.982, 10.018], [10.248, 9.894, 10.856], [1.736, 7.515, 2.306], [8.402, 6.632, 8.401], [9.376, 5.26, 2.533], [10.366, 1.046, 1.861], [10.836, 9.365, 8.304], [2.313, 9.709, 4.041], [9.28, 2.458, 0.307], [10.395, 7.626, 4.082], [3.708, 0.861, 4.045], [9.955, 5.257, 9.647], [5.723, 10.057, 0.532], [8.224, 6.874, 5.134], [6.086, 6.668, 7.486], [9.671, 2.897, 5.354], [7.673, 3.297, 2.636], [10.322, 3.797, 7.821], [6.62, 0.632, 8.066], [7.69, 4.922, 0.483], [2.594, 4.994, 7.393], [6.651, 5.064, 9.24], [2.089, 7.192, 10.808], [7.985, 10.036, 1.684], [0.82, 7.154, 8.014], [2.451, 1.7, 10.434], [4.162, 8.302, 0.442], [0.332, 1.281, 8.984], [1.392, 8.866, 6.43], [5.9, 10.527, 4.903], [1.288, 3.012, 5.473], [0.872, 3.717, 9.703], [9.755, 7.577, 10.024], [6.294, 0.98, 2.173], [7.503, 0.844, 10.864]], "P": [[7.209, 5.754, 7.963], [9.781, 7.073, 5.363], [2.969, 10.712, 3.126], [0.106, 2.079, 5.384], [6.834, 0.006, 1.131]], "Si": [[7.888, 4.791, 2.103], [7.523, 10.339, 4.909], [8.029, 10.757, 7.89], [9.817, 9.135, 9.524], [1.581, 2.313, 9.212], [5.074, 0.174, 8.053], [4.886, 0.857, 5.164], [5.586, 5.908, 3.772], [0.061, 4.889, 2.212]]}}, "structure_relaxed_by_dft": {"cubic_cell_side_angstrom": 10.882, "positions_angstrom": {"Al": [[7.147, 1.91, 3.444], [9.738, 10.245, 1.545], [2.39, 6.493, 8.084], [2.412, 6.23, 3.496], [2.574, 3.494, 6.634], [0.972, 8.566, 3.669], [9.42, 4.278, 6.444], [4.758, 7.801, 7.835]], "B": [[2.304, 7.982, 5.983], [10.679, 4.253, 9.042], [0.396, 8.363, 7.394], [9.449, 6.472, 9.357], [10.444, 1.155, 7.887], [10.21, 2.303, 1.296], [7.299, 7.74, 4.583], [3.375, 7.621, 10.506], [0.469, 0.522, 2.922], [8.073, 2.085, 10.687], [5.139, 3.493, 5.05], [3.376, 0.71, 10.223], [1.414, 6.91, 1.068], [4.261, 9.694, 0.77], [7.281, 4.318, 10.235]], "O": [[1.172, 5.044, 3.347], [10.195, 5.643, 5.674], [0.048, 3.326, 1.762], [8.337, 9.627, 9.013], [3.357, 7.534, 6.775], [6.732, 5.786, 2.645], [7.737, 4.74, 6.958], [3.322, 10.451, 0.053], [2.069, 7.372, 4.772], [2.442, 2.36, 7.902], [3.971, 3.307, 5.598], [8.172, 0.732, 4.182], [0.08, 1.107, 6.58], [3.731, 7.177, 9.206], [1.854, 0.628, 2.438], [0.233, 1.182, 4.165], [7.735, 8.943, 4.141], [9.991, 8.009, 6.542], [0.008, 9.957, 2.89], [5.815, 4.615, 4.742], [4.077, 5.916, 3.271], [4.358, 0.885, 9.285], [0.521, 5.901, 1.013], [9.093, 1.072, 8.036], [4.407, 0.782, 6.674], [5.816, 2.229, 4.702], [5.052, 9.45, 8.023], [6.001, 7.318, 4.521], [8.052, 10.115, 6.413], [4.001, 10.032, 2.244], [7.353, 2.991, 9.978], [10.264, 9.901, 10.87], [1.722, 7.515, 2.303], [8.406, 6.642, 8.398], [9.378, 5.286, 2.519], [10.381, 1.044, 1.867], [10.843, 9.38, 8.309], [2.315, 9.699, 4.038], [9.286, 2.435, 0.299], [10.402, 7.629, 4.105], [3.707, 0.846, 4.048], [9.942, 5.253, 9.652], [5.727, 10.073, 0.546], [8.229, 6.891, 5.148], [6.096, 6.673, 7.477], [9.679, 2.904, 5.344], [7.698, 3.307, 2.663], [10.315, 3.787, 7.828], [6.617, 0.635, 8.077], [7.67, 4.91, 0.49], [2.607, 4.998, 7.4], [6.668, 5.084, 9.234], [2.108, 7.179, 10.809], [7.997, 10.066, 1.669], [0.836, 7.167, 8.026], [2.44, 1.69, 10.441], [4.183, 8.299, 0.446], [0.328, 1.279, 8.978], [1.379, 8.872, 6.415], [5.903, 10.538, 4.9], [1.286, 3.017, 5.487], [0.863, 3.71, 9.714], [9.765, 7.584, 10.025], [6.314, 0.997, 2.174], [7.473, 0.855, 10.853]], "P": [[7.217, 5.767, 7.958], [9.781, 7.076, 5.379], [2.976, 10.703, 3.133], [0.107, 2.085, 5.383], [6.837, 0.022, 1.128]], "Si": [[7.888, 4.797, 2.106], [7.529, 10.345, 4.912], [8.022, 10.758, 7.898], [9.827, 9.146, 9.536], [1.576, 2.308, 9.217], [5.073, 0.168, 8.05], [4.888, 0.863, 5.165], [5.585, 5.918, 3.783], [0.053, 4.894, 2.211]]}}, "run_times": ["melt and quench on the learned potential PET-MAD-S 1.6 (with VASP's single points, to correct its pressure), 6 runs (99 to 102 atoms): 3,291 to 8,667 s each on 4 vCPUs (AMD EPYC, Intel Xeon).", "r²SCAN+rVV10 relaxation in VASP, 6 runs (99 to 102 atoms): 279 to 1,005 s each on 16 vCPUs (AMD EPYC, Intel Xeon).", "r²SCAN response to a field in VASP, 4 runs (99 to 102 atoms): 610 to 2,086 s each on 16 vCPUs (AMD EPYC, Intel Xeon).", "r²SCAN response to a field in VASP (again, by damped steps, as the Born charges had missed their sum rule), 3 runs (101 to 102 atoms): 2,208 to 2,719 s each on 16 vCPUs (AMD EPYC).", "r²SCAN+rVV10 force constants in VASP, 4 runs (99 to 102 atoms): 442 to 895 s each on 16 vCPUs (AMD EPYC, Intel Xeon).", "r²SCAN+rVV10 elastic constants in VASP, 6 runs (99 to 102 atoms): 895 to 1,232 s each on 16 vCPUs (AMD EPYC, Intel Xeon).", "HSE06 levels in VASP, 4 runs (99 to 102 atoms): 123 to 436 s each on 16 vCPUs (AMD EPYC, Intel Xeon).", "r²SCAN optical spectrum in VASP, 4 runs (99 to 102 atoms): 363 to 629 s each on 16 vCPUs (AMD EPYC, Intel Xeon)."]}